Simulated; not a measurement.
{"formula": "MgNbRu2", "space_group": "P4/mmm", "property": "Mössbauer parameters", "of": {"nucleus": "99Ru"}, "method": {"name": "r²SCAN", "program": "dft", "known_error": "In our tests its isomer shifts missed 11 measured ones by 0.06 mm/s on average, of a range of 1.9."}, "notes": ["The parameters are for atoms at rest. Velocities are for the γ ray of 89.4 keV. The coupling is eQVzz, for the excited level's tabulated quadrupole moment Q of +231 mb (Stone, IAEA, INDC(NDS)-0833, 2021).", "The isomer shift is against Ru metal, from the density at the nucleus by a straight line that is fitted to the measured shifts of 11 sites. Four of those are complex ions, which we calculated in salts of our own choice. We haven't compared this nucleus's calculated couplings with measured ones."], "structure": {"cell": {"a": 4.376, "c": 3.151}, "sites": [["Mg", "1a", 0, 0, 0], ["Nb", "1c", 0.5, 0.5, 0], ["Ru", "2e", 0, 0.5, 0.5]], "relaxed_in": "r²SCAN", "starting_structure": "a calculated one from the Open Quantum Materials Database"}, "values": {"sites": {"Ru": {"isomer_shift_mm_per_s": -0.17, "quadrupole_coupling_mm_per_s": -0.44, "Vzz_1e21_V_per_m2": -5.65, "asymmetry": 0.01, "Vzz_axis": "at right angles to c"}}}, "ground_state": {"method": "r²SCAN", "program": "dft", "energy_above_hull_meV_per_atom": 54, "magnetic_order": "none"}, "notes_on_the_results": {"notes": ["By Löwdin's projections, Ru's d orbitals hold 7.60 electrons, and dxy + dx²−y² − (dxz + dyz)/2 − dz² is −0.26, with z along the axis of Vzz. These counts move charge from anions to cations, so they compare only between sites with like neighbours, and to about 0.03 electron. A positive imbalance makes Vzz more positive, but uneven p orbitals, which aren't counted, often outweigh it.", "The remaining notes are on the crystal's structure and ground state.", "The crystal lies 54 meV per atom above another structure of this formula, one from OQMD in space group P4/mmm too but with its atoms arranged differently."]}, "run_times": {"this_property": ["r²SCAN single point with electric field gradients (4 atoms, 16,200 k-points): 12 s on 16 vCPUs (AMD EPYC).", "r²SCAN single point with electric field gradients (4 atoms, 6,084 k-points): 22 s on 4 vCPUs (Intel Xeon).", "r²SCAN single point (4 atoms, 3,388 k-points): 20 s on 4 vCPUs (Intel Xeon).", "Together these used 6.0 vCPU-minutes."]}}